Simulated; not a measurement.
{"formula": "La2TiNbN5", "space_group": "Cmc2_1", "property": "Bader charges", "method": {"name": "r²SCAN, with Bader's analysis of the density", "program": "our DFT code", "known_error": "In our tests on over 100 crystals, our DFT code's and VASP's mean charges of an element differed by 0.01 e in the median, and by about 0.3 e at most, in perchlorates, where our DFT code's match a calculation with all the electrons."}, "notes": ["Sites are numbered by element in the order of the structure's list, and are given only where an element's atoms differ by 0.05 e or more.", "A Bader charge is not an oxidation state: in a salt it's usually smaller, and in an alloy it also counts how the atoms share the space.", "Our own script averages the atoms' charges, and gives any maximum of the density on a bond between two like atoms of a non-metal or metalloid to those atoms."], "values": {"mean_charges_e": {"La": 1.91, "Ti": 1.98, "Nb": 2.33, "N": -1.63}, "charges_of_unlike_sites_e": {"N1": -1.64, "N2": -1.63, "N3": -1.65, "N4": -1.58, "N5": -1.64}, "mean_basin_volumes_Å3": {"La": 18.1, "Ti": 8.1, "Nb": 10.5, "N": 14.1}}, "structure": {"cell": {"a": 3.361, "b": 13.988, "c": 10.683}, "sites": [["La", "4a", 0, 0.1056, 0], ["La", "4a", 0, 0.1355, 0.3824], ["Ti", "4a", 0, 0.453, 0.2303], ["Nb", "4a", 0, 0.2195, 0.6668], ["N", "4a", 0, 0.0508, 0.6432], ["N", "4a", 0, 0.2804, 0.0354], ["N", "4a", 0, 0.3157, 0.2888], ["N", "4a", 0, 0.3547, 0.6842], ["N", "4a", 0, 0.4967, 0.8929]], "relaxed_in": "r²SCAN", "starting_structure": "a calculated one from the Alexandria database"}, "ground_state": {"method": "r²SCAN", "program": "our DFT code", "energy_above_hull_meV_per_atom": 43, "magnetic_order": "none"}, "notes_on_the_results": {"notes": ["The remaining notes are on the crystal's structure and ground state.", "At its size, the gap in r²SCAN is typically 20 to 40% too narrow, by our tests, and can be under half the real one."]}, "run_times": {"this_property": ["Our DFT code, r²SCAN single point with Bader charges (18 atoms, 180 k-points): 52 s on 4 vCPUs (AMD EPYC)."]}}